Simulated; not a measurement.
{"material": "amorphous Hf₅₀Si₅₀ oxide", "family": "amorphous high-κ oxides", "design": {"base": "Hf", "second": "Si", "second_percent": 50, "third": null, "third_percent": 0, "fourth": null, "fourth_percent": 0, "nitrogen": 0}, "nominal_atomic_percent": {"Hf": 16.67, "O": 66.67, "Si": 16.67}, "method": "One cell of this glass, which learned potentials quenched from the melt and DFT then relaxed. One cell's values scatter about the glass's. Springs kept the hot anions from pairing. So fast a quench leaves more disorder than a real glass has, and the composition may really crystallise or unmix. VASP then calculated the cells in r²SCAN+rVV10 at one k-point, without spin. A cell counts as relaxed if no force is over 0.15 eV/Å. A learned potential proposes how the ions follow a strain or a field, and directions in which it slides are pinned. That can leave one cell's modulus a fifth too high. The moduli are Voigt's averages, an upper bound. Neighbours are counted within 1.32 times the cation's usual distance to its three nearest anions, and their means are over the cations. The mean bond length averages each kind of bond's median. The formation energy is from the elements' crystals and molecules, whose runs had their own cutoff and k-meshes, with no correction. The electrons' responses are plain r²SCAN's. The spectrum is of independent electrons on a finer mesh, with the empty bands raised by HSE06's shift. Tauc's line is fitted where α is 30,000 to 200,000 per cm, and no gap is given where it ends well below the cells' lowest transitions. The index is at 633 nm, from ε∞ in a finite field, with that spectrum's dispersion.", "check_against_measurements": {"summary": "Against measurements on dense films and bulk glasses of oxides and oxynitrides, this method's mean error, and its root-mean-square error in a change, were: density 1% low and 5% (45 cases); Young's modulus 18% low and 21% (29 cases); index 1% high and 3% (34 cases); dielectric constant κ 3% low and 37% (76 cases); Tauc gap 13% low and 23% (31 cases, and 1 with no value). Over amorphous materials of all sorts, they were 1% high and 2% for 50 bond lengths, and 1% high and 13% for 53 coordination numbers. No formation energy or thermal conductivity was compared.", "properties": {"density": {"bar": "met", "least_change_taken_as_resolved": "12%"}, "Young's modulus": {"bar": "missed, with an error in a change of 21% (23% among films), against a bar of 11% and 64% for predicting no change", "least_change_taken_as_resolved": "26%"}, "refractive index": {"bar": "missed, with an error in a change of 4.1% among films, against a bar of 3.5% and 19% for predicting no change", "least_change_taken_as_resolved": "7%"}, "dielectric constant κ": {"bar": "missed, with an error in a change of 37% (45% among films), against a bar of 15% and 90% for predicting no change", "least_change_taken_as_resolved": "57%"}, "Tauc gap": {"bar": "missed, with an error in a change of 23%, against a bar of 9% and 39% for predicting no change", "least_change_taken_as_resolved": "26%"}, "mean bond length": {"bar": "missed, with an error in a change of 2.7% among films, against a bar of 2% and 22% for predicting no change", "least_change_taken_as_resolved": "4%"}, "mean coordination number": {"bar": "missed, with an error in a change of 13% (15% among films), against a bar of 10% and 69% for predicting no change", "least_change_taken_as_resolved": "17%"}}}, "atoms_in_the_cell": {"Hf": 17, "O": 68, "Si": 17}, "density_g_per_cm3": 5.581, "youngs_modulus_gpa": 109.971, "mean_coordination": 5.029, "mean_bond_length_angstrom": 1.896, "formation_energy_ev_per_atom": -3.3, "static_dielectric_constant": 9.383, "refractive_index": 1.775, "tauc_gap_ev": 5.796, "bulk_modulus_gpa": 75.875, "shear_modulus_gpa": 43.694, "electronic_dielectric_constant": 3.086, "hse06_gap_between_levels_at_gamma_ev": 5.89, "failures": [], "structure_from_the_learned_potential": {"cubic_cell_side_angstrom": 11.099, "positions_angstrom": {"Hf": [[3.098, 4.189, 3.153], [8.723, 0.282, 0.527], [1.378, 10.118, 3.811], [0.998, 6.268, 8.32], [3.297, 6.614, 5.429], [0.352, 8.99, 0.263], [2.103, 0.442, 9.444], [6.82, 8.632, 9.78], [5.383, 10.788, 7.785], [1.243, 3.647, 0.159], [5.881, 4.006, 4.534], [9.026, 3.702, 2.012], [2.993, 8.019, 10.074], [6.072, 1.44, 10.375], [7.606, 7.389, 4.227], [7.124, 5.17, 9.955], [2.557, 9.586, 6.735]], "O": [[6.615, 9.062, 4.61], [9.551, 7.578, 4.261], [5.157, 6.999, 6.173], [6.846, 0.075, 6.183], [10.126, 6.3, 7.874], [8.163, 1.992, 7.481], [4.325, 2.514, 3.758], [0.59, 7.097, 2.941], [6.173, 3.511, 6.421], [5.072, 4.689, 2.435], [9.509, 11.013, 6.923], [11.005, 0.398, 3.836], [8.676, 4.116, 9.182], [6.826, 0.699, 0.868], [1.662, 5.125, 1.552], [7.631, 6.952, 10.906], [7.035, 5.549, 4.449], [7.905, 7.343, 6.505], [10.379, 10.565, 10.91], [5.198, 5.244, 10.498], [6.46, 10.713, 9.473], [2.96, 6.324, 3.324], [1.902, 5.923, 6.559], [6.34, 3.244, 9.242], [0.789, 7.588, 9.827], [10.438, 2.179, 8.729], [10.822, 5.39, 4.848], [0.102, 3.361, 6.507], [10.424, 3.474, 0.684], [8.591, 8.39, 8.799], [9.549, 5.46, 2.619], [3.486, 10.606, 8.242], [6.124, 8.837, 7.766], [7.026, 3.147, 2.902], [1.806, 1.962, 8.11], [4.097, 4.81, 4.922], [9.927, 7.859, 0.964], [6.562, 6.466, 8.503], [0.818, 10.389, 8.186], [7.545, 7.634, 2.301], [3.819, 0.739, 1.739], [4.56, 10.155, 5.967], [5.139, 1.62, 7.886], [0.816, 4.279, 9.048], [2.862, 0.245, 4.067], [0.98, 9.643, 2.024], [10.184, 3.028, 3.935], [2.339, 7.601, 0.922], [4.018, 1.079, 10.34], [2.642, 2.933, 1.647], [7.377, 4.185, 0.753], [0.801, 10.209, 5.814], [1.727, 1.638, 11.05], [5.146, 2.694, 0.745], [2.557, 8.536, 4.966], [4.282, 4.252, 8.134], [8.638, 1.23, 4.842], [8.319, 1.601, 10.108], [7.889, 9.404, 0.361], [9.205, 1.456, 2.21], [2.574, 8.054, 7.903], [4.905, 8.343, 10.216], [10.336, 8.585, 6.889], [5.496, 0.229, 3.776], [2.86, 5.993, 9.513], [2.125, 9.803, 10.492], [3.148, 3.586, 10.433], [1.597, 3.621, 4.297]], "Si": [[5.478, 3.195, 7.826], [10.417, 6.392, 3.635], [0.187, 3.859, 4.968], [10.823, 10.104, 7.034], [9.818, 1.404, 3.736], [3.915, 4.767, 9.655], [9.24, 7.601, 7.575], [3.453, 1.902, 0.606], [8.325, 0.842, 6.368], [8.874, 2.556, 8.876], [5.86, 10.379, 4.995], [6.354, 7.341, 7.166], [1.901, 6.641, 2.112], [0.579, 2.972, 8.032], [4.1, 0.962, 3.309], [6.057, 3.692, 1.66], [8.345, 7.907, 0.954]]}}, "structure_relaxed_by_dft": {"cubic_cell_side_angstrom": 11.102, "positions_angstrom": {"Hf": [[3.096, 4.209, 3.143], [8.727, 0.285, 0.534], [1.389, 10.122, 3.814], [0.999, 6.267, 8.315], [3.3, 6.631, 5.424], [0.357, 8.987, 0.259], [2.125, 0.44, 9.457], [6.823, 8.651, 9.795], [5.393, 10.786, 7.79], [1.234, 3.639, 0.164], [5.874, 4.008, 4.535], [9.019, 3.693, 2.024], [2.996, 8.022, 10.063], [6.081, 1.453, 10.371], [7.599, 7.394, 4.244], [7.136, 5.179, 9.964], [2.552, 9.6, 6.747]], "O": [[6.62, 9.077, 4.608], [9.545, 7.592, 4.27], [5.169, 7.026, 6.156], [6.842, 0.08, 6.187], [10.123, 6.28, 7.876], [8.172, 1.994, 7.483], [4.32, 2.534, 3.751], [0.574, 7.082, 2.935], [6.164, 3.502, 6.42], [5.067, 4.693, 2.43], [9.498, 10.992, 6.931], [11.021, 0.405, 3.819], [8.683, 4.112, 9.2], [6.836, 0.728, 0.874], [1.674, 5.132, 1.538], [7.619, 6.963, 10.918], [7.034, 5.549, 4.456], [7.914, 7.357, 6.505], [10.389, 10.576, 10.928], [5.205, 5.241, 10.499], [6.45, 10.715, 9.493], [2.955, 6.347, 3.32], [1.902, 5.925, 6.552], [6.349, 3.26, 9.242], [0.788, 7.597, 9.813], [10.455, 2.177, 8.732], [10.805, 5.393, 4.859], [0.112, 3.349, 6.505], [10.421, 3.469, 0.695], [8.582, 8.375, 8.808], [9.531, 5.459, 2.625], [3.501, 10.582, 8.265], [6.128, 8.837, 7.78], [7.023, 3.152, 2.909], [1.825, 1.947, 8.107], [4.101, 4.831, 4.911], [9.93, 7.85, 0.947], [6.563, 6.433, 8.484], [0.835, 10.401, 8.176], [7.553, 7.639, 2.313], [3.823, 0.763, 1.733], [4.557, 10.158, 5.975], [5.15, 1.617, 7.914], [0.834, 4.272, 9.041], [2.868, 0.255, 4.075], [0.989, 9.615, 2.034], [10.185, 3.033, 3.938], [2.321, 7.602, 0.902], [4.021, 1.086, 10.34], [2.628, 2.942, 1.65], [7.38, 4.18, 0.747], [0.789, 10.2, 5.803], [1.727, 1.638, 11.054], [5.149, 2.702, 0.737], [2.56, 8.548, 4.972], [4.274, 4.246, 8.142], [8.655, 1.222, 4.847], [8.327, 1.583, 10.098], [7.898, 9.417, 0.374], [9.204, 1.462, 2.215], [2.576, 8.049, 7.898], [4.913, 8.31, 10.205], [10.356, 8.573, 6.914], [5.495, 0.246, 3.784], [2.853, 5.992, 9.523], [2.119, 9.801, 10.492], [3.154, 3.574, 10.449], [1.592, 3.641, 4.283]], "Si": [[5.476, 3.197, 7.833], [10.401, 6.393, 3.642], [0.184, 3.865, 4.969], [10.826, 10.101, 7.037], [9.829, 1.408, 3.737], [3.914, 4.764, 9.666], [9.245, 7.589, 7.582], [3.456, 1.934, 0.594], [8.327, 0.837, 6.373], [8.887, 2.552, 8.879], [5.856, 10.389, 5.0], [6.36, 7.342, 7.17], [1.892, 6.648, 2.105], [0.597, 2.963, 8.027], [4.102, 0.977, 3.304], [6.059, 3.698, 1.657], [8.346, 7.909, 0.962]]}}, "run_times": ["melt and quench on the learned potential PET-MAD-S 1.6 (with VASP's single points, to correct its pressure), 6 runs (102 atoms): 4,829 to 7,569 s each on 4 vCPUs (AMD EPYC, Intel Xeon).", "r²SCAN+rVV10 relaxation in VASP, 6 runs (102 atoms): 262 to 833 s each on 16 vCPUs (AMD EPYC, Intel Xeon).", "r²SCAN response to a field in VASP, 4 runs (102 atoms): 853 to 3,850 s each on 16 vCPUs (AMD EPYC, Intel Xeon).", "r²SCAN+rVV10 force constants in VASP, 4 runs (102 atoms): 525 to 1,025 s each on 16 vCPUs (AMD EPYC).", "r²SCAN+rVV10 elastic constants in VASP, 6 runs (102 atoms): 899 to 1,337 s each on 16 vCPUs (AMD EPYC, Intel Xeon).", "HSE06 levels in VASP, 4 runs (102 atoms): 118 to 274 s each on 16 vCPUs (AMD EPYC, Intel Xeon).", "r²SCAN optical spectrum in VASP, 4 runs (102 atoms): 418 to 802 s each on 16 vCPUs (AMD EPYC, Intel Xeon)."]}